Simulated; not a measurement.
{"formula": "PdVS2", "space_group": "R-3m", "property": "plasma frequency and Fermi velocity", "method": {"name": "r²SCAN", "program": "The DFT code and BoltzTraP2 26.3.1", "known_error": "In our tests on 28 metals, its plasma frequencies missed the measured ones by 13% in the median and were mostly too high, most of all in the magnets Fe and FeSn, at 1.7 and 2.6 times the measured."}, "notes": ["BoltzTraP2 interpolated the bands from 3146 irreducible k-points. The sums over the Fermi surface are at 300 K, without spin–orbit coupling, averaged over magnetic domains. The plasma frequency is Drude's, unscreened. All electrons are taken to have one mean free path λ, which isn't calculated. Correlations that make electrons heavier are left out.", "These are the figures of the magnetic order that is given, and can change much with that order.", "The remaining notes are on the crystal's structure and ground state.", "A non-collinear magnetic order, of which none was calculated, may be lower.", "Without a U, r²SCAN can turn an insulating sulfide or selenide with moments into a metal, as r²SCAN did GaV₄S₈ in our tests, though most such metals had no gap in HSE06 either.", "r²SCAN can give a metal moments that are too large, or that the real one lacks, and can choose the wrong order."], "caution": "The crystal's structure or ground state is in some doubt; see the notes after the results.", "values": {"plasma_frequency_eV": 2.79, "rms_fermi_velocity_1e5_m_per_s": 3.57, "resistivity_times_mean_free_path_1e-16_ohm_m2": 24.2, "lowest_plasma_frequency_eV": 1.97, "highest_plasma_frequency_eV": 3.12, "resistivity_times_mean_free_path_along_best_axis_1e-16_ohm_m2": 20.1, "resistivity_times_mean_free_path_along_worst_axis_1e-16_ohm_m2": 40.7}, "structure": {"cell": {"a": 3.187, "c": 22.424}, "sites": [["Pd", "3a", 0, 0, 0], ["V", "3b", 0, 0, 0.5], ["S", "6c", 0, 0, 0.1019]], "relaxed_in": "r²SCAN", "starting_structure": "a calculated one from the Alexandria database"}, "ground_state": {"method": "r²SCAN", "program": "dft", "energy_above_hull_meV_per_atom": 137, "magnetic_order": "antiferromagnetic"}, "notes_on_the_results": {"notes": ["The plasma frequency is 3.12 eV in the ab plane and 1.97 along c, with a root mean square of 2.79. On their own k-mesh, these sums have 0.38 states per eV and atom at the Fermi level.", "The resistivity times λ is 20.1 × 10⁻¹⁶ Ω m² in the ab plane and 40.7 along c, with a harmonic mean of 24.2.", "The remaining notes are on the crystal's structure and ground state.", "Another structure of this formula, one from OQMD in space group P6_3/mmc, lies 45 meV per atom below the crystal.", "In its magnetic order, a distortion strains the crystal by up to 0.4%, which is averaged out in the structure that is given."]}, "run_times": {"this_property": ["r²SCAN single point with band energies, 11 runs (8 atoms, 1,944 k-points, spin-polarised): from 43 s (bands at 320 k-points) to 1.8 min (bands at 426 k-points) on 16 vCPUs (Intel Xeon), summing to 12 min.", "BoltzTraP2, band interpolation and Boltzmann transport, 4 runs (8 atoms, 12 bands): from 6 s (162 irreducible k-points) to 64 s (3,146 irreducible k-points) on 4 vCPUs (AMD EPYC), summing to 84 s.", "Together these used 3.3 vCPU-hours."]}}